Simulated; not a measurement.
{"formula": "SrMn2P2", "space_group": "I4/mmm", "property": "altermagnetism and spin splitting", "method": {"name": "r²SCAN", "program": "dft", "known_error": "Its classing of a given order agreed with a second analysis for all 137 antiferromagnets in our tests, so it is as sure as the calculated order and structure."}, "notes": ["These values belong to the calculated collinear order, which may well not be the real one, and another order would have others.", "In the calculated order, spins are opposed in all of the Mn–Mn pairs at 2.81 Å and in none at 3.97 Å. The real crystal's pattern can be another.", "The remaining notes are on the crystal's structure and ground state.", "r²SCAN can choose the wrong magnetic order, or give one to a crystal that really has none."], "caution": "The crystal's structure or ground state is in some doubt; see the notes after the results.", "structure": {"cell": {"a": 3.967, "c": 12.556}, "sites": [["Sr", "2a", 0, 0, 0], ["Mn", "4d", 0, 0.5, 0.25], ["P", "4e", 0, 0, 0.3605]], "relaxed_in": "r²SCAN", "starting_structure": "a calculated one from the Open Quantum Materials Database"}, "values": {"is_altermagnet": false, "largest_spin_moment_within_a_sphere_μB": 3.63}, "ground_state": {"method": "r²SCAN", "program": "dft", "energy_above_hull_meV_per_atom": 0, "magnetic_order": "antiferromagnetic"}, "notes_on_the_results": {"notes": ["It isn't an altermagnet, since an inversion takes one spin's atoms to the other's, which makes the two spins' bands the same at every k-point. None of the orders that were searched is one.", "The remaining notes are on the crystal's structure and ground state.", "Without a U, the gap in r²SCAN of a compound with moments on an open d shell can be several times too narrow."]}}